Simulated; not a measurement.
{"formula": "Tl2SiS3", "space_group": "P-1", "property": "point defect", "of": {"defect": "P on Si's site"}, "method": {"name": "HSE06 supercell at one k-point, with the atoms held where r²SCAN+rVV10 left them after a search in PBEsol, and corrected for its size", "program": "VASP 6.6.1, with our DFT code for the band gap and the permittivities, and pydefect 0.10.1 for the correction"}, "notes": ["Charges from +1 to −1 were calculated, in a supercell of 48 atoms whose images lie 10.7 Å apart. There, at one mean-value k-point, away from Γ, VASP relaxed twelve defect structures with PBEsol, and then, with r²SCAN+rVV10, the best at each charge that the defect held. A relaxation stops, often at its first step in the second functional, once it is predicted to gain under 4 meV more in the first or 8 meV in the second, and that gain is counted. One that runs out of steps may have up to 50 meV left. The size correction (after Kumagai and Oba) uses a static permittivity of 12 to 22 by axis.", "Only the nearest neighbours are listed, so longer bonds may be left out.", "In such a compound of Tl, HSE06's gap may be too wide as well as too narrow, and the levels' depths err with it.", "The remaining notes are on the crystal's structure and ground state.", "The gap in r²SCAN+rVV10 is typically 20 to 30% too narrow, by our tests.", "With spin–orbit coupling a gap in r²SCAN+rVV10 is usually too narrow, so it needn't be nearer the real one than the gap without."], "caution": "The crystal's structure or ground state is in some doubt; see the notes after the results.", "structure": {"cell": {"a": 6.549, "b": 6.681, "c": 8.328, "alpha": 68.2, "beta": 90.86, "gamma": 68.52}, "sites": [["Tl", "2i", 0.0592, 0.1115, 0.1713], ["Tl", "2i", 0.3112, 0.2574, 0.6098], ["Si", "2i", 0.4538, 0.4318, 0.1789], ["S", "2i", 0.1277, 0.5076, 0.2269], ["S", "2i", 0.2996, 0.7474, 0.5977], ["S", "2i", 0.479, 0.7511, 0.9962]], "relaxed_in": "r²SCAN+rVV10", "starting_structure": "a calculated one from the Materials Project"}, "values": {"host_band_gap_eV": 2.64, "stable_charges": [1, -1], "transition_levels": [{"charges": "+1/-1", "above_valence_band_eV": 1.56, "below_conduction_band_eV": 1.08}]}, "ground_state": {"method": "r²SCAN+rVV10", "program": "our DFT code", "energy_above_hull_meV_per_atom": 0, "magnetic_order": "none"}, "notes_on_the_results": {"notes": ["VASP then ran HSE06 on three of the defect's structures and on the perfect cell, with the atoms held. Those are the states that were stable in r²SCAN or might become so, and the hybrid hasn't tested any other charge. The valence-band top is the perfect cell's highest level, moved by r²SCAN's step from its k-point to the true top, and the gap of 2.6 eV is HSE06's by our DFT code. These values leave out spin–orbit coupling, which narrows the ground state's gap by 0.13 eV.", "As the Fermi level rises through the gap, the defect's charge goes from +1 to −1. (+1/−1) lies 1.56 eV above the valence-band top and 1.08 eV below the conduction-band bottom. It takes more than one electron at once (negative U), and there the charge 0 lies 0.51 eV higher.", "Counting from the valence-band top, the study from r²SCAN+rVV10's energies, in the same gap, has (+1/−1) at 1.42 eV.", "At a charge of +1, it has 4 S at 1.99 to 2.12 Å, where Si had 4 S at 2.08 to 2.18 Å. At a charge of −1, it has 3 S at 2.07 to 2.16 Å, where Si had 4 S at 2.08 to 2.18 Å (of which 1 S is now 3.88 Å away), and lies 1.3 Å off the site.", "The remaining notes are on the crystal's structure and ground state.", "Learned potentials relaxed some other structures of this formula and put them higher, and DFT didn't calculate them, so one may still be lower."], "on_the_method": {"known_error": "Twenty donors' levels were 0.13 eV from measured ones on average, but the eight deeper than 0.1 eV were 0.3 off and the worst 1.2."}}, "run_times": {"this_property": ["Our DFT code, r²SCAN single point (12 atoms, 36 k-points): 9 s on 4 vCPUs (AMD EPYC).", "Our DFT code, r²SCAN single point (12 atoms, 120 k-points): 8 s on 16 vCPUs (AMD EPYC).", "Our DFT code, r²SCAN single point with band energies, 2 runs (12 atoms, 36 k-points): 6 s (bands at 53 k-points) and 10 s (bands at 102 k-points) on 16 vCPUs (AMD EPYC).", "Our DFT code, r²SCAN single point with band energies, 2 runs (12 atoms, 36 k-points): 12 s (bands at 15 k-points) and 16 s (bands at 30 k-points) on 4 vCPUs (AMD EPYC).", "Our DFT code, HSE06 single point with band energies (12 atoms, 36 k-points, bands at 4 k-points): 2.4 min on 16 vCPUs (AMD EPYC).", "Our DFT code, r²SCAN single point with band energies (12 atoms, 60 k-points, bands at 4 k-points): 11 s on 4 vCPUs (AMD EPYC).", "Our DFT code, r²SCAN DFPT Γ-point phonons, permittivity and Born charges with their ground state (12 atoms, 48 k-points, further k-points of its own for the field's response): 44 s on 16 vCPUs (AMD EPYC).", "Our DFT code, r²SCAN DFPT Γ-point phonons with their ground state (12 atoms, 210 k-points): 83 s on 16 vCPUs (AMD EPYC).", "pydefect, finite-size charge corrections, 13 runs: 2 to 3 s each on 4 vCPUs (AMD EPYC), summing to 30 s.", "Its runs, timed or not, include those on the perfect crystal, and the semilocal search for the defect's structures."]}}